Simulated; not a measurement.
{"formula": "Ti5Ru4Al", "space_group": "P4/mmm", "property": "relaxed structure and formation energy", "method": {"name": "r²SCAN", "program": "dft", "known_error": "On alloys and other crystals with few anions or none in our tests, it missed measured formation enthalpies by 0.05 eV per atom and volumes by 1.5% on average. Its competing phases and elements may have used any of our builds. Put on one zero, their energies agreed within 0.13 meV per atom in nine of ten, but about one magnetic run in fifty ended in another state."}, "notes": ["A learned potential took the relaxation's first steps, and DFT finished it. No distortion of lower symmetry was looked for, except any that an order of spins or orbitals brings, so the crystal may be unstable against one.", "The hull is built from a list of measured and predicted phases of these elements, in the same method. Most of those were relaxed by a learned potential and then loosely by DFT, which in a few left the potential's cell as it was.", "In our tests the cohesive energies of 22 transition metals missed by 0.4 eV per atom on average, and a compound carries its elements' errors in proportion.", "The states at the Fermi level are averaged over about 0.1 eV.", "A label such as Ti1 counts that element's sites, in the structure's order.", "The formation energy is relative to ω-Ti (lower in r²SCAN than its usual form), hcp Ru and fcc Al.", "Our list of phases has no other structure of this formula, so none was compared."], "values": {"formation_energy_eV_per_atom": -0.729, "energy_above_hull_meV_per_atom": 30, "cohesive_energy_eV_per_atom": 5.95, "band_gap_eV": 0.0, "states_at_fermi_level_per_eV_per_atom": 0.45, "unenhanced_sommerfeld_coefficient_mJ_per_K2_per_mol_of_atoms": 1.07, "density_g_per_cm3": 7.58, "volume_Å3_per_atom": 14.7, "magnetic_order": "none", "dimensions_of_bonding": 3, "is_polar": false, "nearest_neighbours_Å": {"Ti–Ru": 2.62, "Ti–Al": 2.75}, "neighbours": {"Ti1": "8 Ru at 2.66 Å and 6 Ti (2 at 3.04 and 4 at 3.08 Å)", "Ti2": "8 Ru (4 at 2.65 and 4 at 2.68 Å) and 6 Ti (1 at 3.00, 1 at 3.04 and 4 at 3.08 Å)", "Ti3": "4 Ru at 2.62 Å, 4 Al at 2.75 Å and 6 Ti (1 at 3.00, 4 at 3.08 and 1 at 3.36 Å)", "Ru1": "8 Ti (4 at 2.65 and 4 at 2.66 Å) and 6 Ru (1 at 3.05, 1 at 3.06 and 4 at 3.08 Å)", "Ru2": "8 Ti (4 at 2.62 and 4 at 2.68 Å), 5 Ru (1 at 3.06 and 4 at 3.08 Å) and 1 Al at 3.13 Å", "Al": "8 Ti at 2.75 Å, 4 Al at 3.08 Å and 2 Ru at 3.13 Å"}, "lowest_mixture_of_other_formulas": [{"formula": "TiRu", "space_group": "Pm-3m", "share_of_atoms": 0.8, "formation_energy_eV_per_atom": -0.839, "structure_is_from": "the Materials Project"}, {"formula": "TiAl", "space_group": "P4/mmm", "share_of_atoms": 0.2, "formation_energy_eV_per_atom": -0.444, "structure_is_from": "the Materials Project"}], "energy_above_that_mixture_meV_per_atom": 30}, "structure": {"cell": {"a": 3.084, "c": 15.449}, "sites": [["Ti", "1a", 0, 0, 0], ["Ti", "2g", 0, 0, 0.1967], ["Ti", "2g", 0, 0, 0.3911], ["Ru", "2h", 0.5, 0.5, 0.0987], ["Ru", "2h", 0.5, 0.5, 0.2971], ["Al", "1d", 0.5, 0.5, 0.5]], "relaxed_in": "r²SCAN", "before_relaxation": {"source": "a calculated one from the Alexandria database", "space_group": "P4/mmm", "cell": {"a": 3.095, "c": 15.556}, "sites": [["Ti", "1a", 0, 0, 0], ["Ti", "2g", 0, 0, 0.1967], ["Ti", "2g", 0, 0, 0.3914], ["Ru", "2h", 0.5, 0.5, 0.0987], ["Ru", "2h", 0.5, 0.5, 0.2969], ["Al", "1d", 0.5, 0.5, 0.5]]}}, "notes_on_the_results": {"notes": ["No lower state came from starting with parallel or opposed spins. The first, coarse run had moments, which died in the relaxation."]}, "run_times": {"relaxation_and_ground_state": ["The learned potential PET-MAD, first guess at the structure, which DFT may not use (10 atoms): 7 s on 4 vCPUs (AMD EPYC).", "r²SCAN single point, 7 runs (10 atoms): from 6 s (256 k-points, light settings) to 19 s (256 k-points, spin-polarised, light settings) on 4 vCPUs (Intel Xeon), summing to 89 s.", "r²SCAN single point, 4 runs (20 atoms, 128 k-points, spin-polarised, light settings): 7 to 20 s each on 16 vCPUs, summing to 48 s.", "r²SCAN relaxation, 2 runs (10 atoms, 288 k-points, spin-polarised, 8 steps): 21 to 27 s each on 16 vCPUs (Intel Xeon).", "r²SCAN single point with band energies (10 atoms, 324 k-points, bands at 162 k-points): 9 s on 16 vCPUs (Intel Xeon).", "Together these used 34 vCPU-minutes."]}}